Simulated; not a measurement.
{"formula": "CsRbSnTe3", "space_group": "P-1", "property": "orbital make-up of the electronic states", "method": {"name": "r²SCAN+rVV10, with Löwdin's projections of the states", "program": "our DFT code", "known_error": "In our tests on 61 crystals, our DFT code and VASP agreed within 0.05 eV on a centre and 1 point on a share nine times in ten, but another choice of orbitals often changes a share by 10 to 60% of itself, and typically moves a centre by 0.1 eV, or by 0.3 for an early metal's d and 0.7 for a metal's p."}, "notes": ["Our DFT code projects the states on free atoms' orbitals, made orthogonal by Löwdin's method, and our own script averages over energy, so counts and shares are approximate.", "A shell's centre is the mean energy of the middle 80% of its filled states, over all its element's atoms, and its marks are the means around their 10% and 90% points. Its count includes its share of the bonds, so a formally empty shell has one too.", "Energies are from the valence-band top, and states are counted down to −17 eV. A shell may have gaps between its marks, so its centre is a mean and needn't be a level. Weight in a distant band can pull a mark far out, and the centre too.", "The shares of the highest filled and the lowest empty state are means over any states that are degenerate with them. Those within 0.3 eV can differ, since a flatter band nearby can outweigh that state.", "The rest of the states lies in shells that aren't named, such as most elements' outer s, or in no orbital, as between the atoms. Most metals' empty p shells aren't projected on, so their neighbours' counts and shares take in part of that weight.", "The empty d shell of Cs isn't projected on, so the other atoms' shares take in part of that weight.", "These states are calculated without spin–orbit coupling, which would split Cs 5p, Rb 4p, Sn 5p and Te 5p.", "The remaining notes are on the crystal's structure and ground state.", "The gap in r²SCAN+rVV10 is typically 20 to 30% too narrow, by our tests.", "With spin–orbit coupling a gap in r²SCAN+rVV10 is usually too narrow, so it needn't be nearer the real one than the gap without."], "structure": {"cell": {"a": 7.667, "b": 8.375, "c": 9.651, "alpha": 74.46, "beta": 73.39, "gamma": 66.71}, "sites": [["Cs", "2i", 0.1367, 0.4753, 0.1803], ["Rb", "2i", 0.3967, 0.8002, 0.3865], ["Sn", "2i", 0.1437, 0.937, 0.809], ["Te", "2i", 0.1334, 0.1886, 0.5658], ["Te", "2i", 0.2335, 0.0418, 0.0308], ["Te", "2i", 0.3529, 0.5998, 0.7756]], "relaxed_in": "r²SCAN+rVV10", "starting_structure": "a calculated one from the Open Quantum Materials Database"}, "values": {"filled_shells": {"Cs 5p": {"electrons_per_atom": 6.0, "centre_eV": -8.04, "lower_mark_eV": -8.2, "upper_mark_eV": -7.9}, "Rb 4p": {"electrons_per_atom": 6.0, "centre_eV": -10.74, "lower_mark_eV": -10.9, "upper_mark_eV": -10.4}, "Sn 5s": {"electrons_per_atom": 1.3, "centre_eV": -7.55, "lower_mark_eV": -11.5, "upper_mark_eV": -5.8}, "Sn 5p": {"electrons_per_atom": 2.3, "centre_eV": null, "lower_mark_eV": null, "upper_mark_eV": -1.8}, "Te 5s": {"electrons_per_atom": 1.8, "centre_eV": -9.95, "lower_mark_eV": -11.3, "upper_mark_eV": -6.5}, "Te 5p": {"electrons_per_atom": 4.7, "centre_eV": -1.17, "lower_mark_eV": -3.7, "upper_mark_eV": -0.2}}, "shares_within_0.3_eV_of_the_valence_band_top_percent": {"Te 5p": 97, "the rest": 3}, "shares_within_0.3_eV_of_the_conduction_band_bottom_percent": {"Te 5p": 57, "Sn 5s": 26, "Sn 5p": 7, "Te 5s": 1, "the rest": 9}, "shares_of_the_highest_filled_state_percent": {"Te 5p": 96, "Sn 5p": 1, "Sn 5s": 1, "the rest": 2}, "shares_of_the_lowest_empty_state_percent": {"Te 5p": 53, "Sn 5s": 26, "Sn 5p": 9, "Te 5s": 1, "the rest": 12}}, "ground_state": {"method": "r²SCAN+rVV10", "program": "our DFT code", "energy_above_hull_meV_per_atom": 14, "magnetic_order": "none"}, "notes_on_the_results": {"notes": ["Part of Sn 5p lies far down, among the s bands, which pull its lower mark down to −10.2 eV, and can pull its centre too, which comes out at −3.87 eV, so neither is given as a value.", "The highest energy at which Cs 5p holds most of the states is −7.85 eV, and the next band begins 1.35 eV above that. The highest energy at which Rb 4p holds most of the states is −10.65 eV, and the next band begins 0.10 eV above that."]}, "run_times": {"this_property": ["Our DFT code, r²SCAN+rVV10 single point with density of states (12 atoms, 48 k-points, 384-point k-mesh for the density of states): 2.6 min on 16 vCPUs (Intel Xeon)."]}}